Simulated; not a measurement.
{"formula": "SrNbTeO6", "space_group": "P-31c", "property": "plasma frequency and Fermi velocity", "method": {"name": "r²SCAN", "program": "The DFT code and BoltzTraP2 26.3.1", "known_error": "In our tests on 28 metals, its plasma frequencies missed the measured ones by 13% in the median and were mostly too high, most of all in the magnets Fe and FeSn, at 1.7 and 2.6 times the measured."}, "notes": ["BoltzTraP2 interpolated the bands from 261 irreducible k-points. The sums over the Fermi surface are at 300 K, without spin–orbit coupling. The plasma frequency is Drude's, unscreened. All electrons are taken to have one mean free path λ, which isn't calculated. Correlations that make electrons heavier are left out."], "caution": "The crystal's structure or ground state is in some doubt; see the notes after the results.", "values": {"plasma_frequency_eV": 1.53, "rms_fermi_velocity_1e5_m_per_s": 1.84, "resistivity_times_mean_free_path_1e-16_ohm_m2": 40.4, "lowest_plasma_frequency_eV": 0.34, "highest_plasma_frequency_eV": 1.86, "resistivity_times_mean_free_path_along_best_axis_1e-16_ohm_m2": 27.6, "resistivity_times_mean_free_path_along_worst_axis_1e-16_ohm_m2": 592}, "structure": {"cell": {"a": 5.398, "c": 10.571}, "sites": [["Sr", "2b", 0, 0, 0], ["Nb", "2c", "1/3", "2/3", 0.25], ["Te", "2d", "2/3", "1/3", 0.25], ["O", "12i", 0.001, 0.3852, 0.1448]], "relaxed_in": "r²SCAN", "starting_structure": "a calculated one from the Alexandria database"}, "ground_state": {"method": "r²SCAN", "program": "dft", "energy_above_hull_meV_per_atom": 132, "magnetic_order": "none"}, "notes_on_the_results": {"notes": ["The plasma frequency is 1.86 eV in the ab plane and 0.34 along c, with a root mean square of 1.53. On their own k-mesh, these sums have 0.39 states per eV and atom at the Fermi level.", "The resistivity times λ is 27.6 × 10⁻¹⁶ Ω m² in the ab plane and 592 along c, with a harmonic mean of 40.4.", "The remaining notes are on the crystal's structure and ground state.", "By the formula's charges, its Te has a partly filled s shell, so in the real crystal those ions may split into two valences and open a gap. In our tests BaBiO₃, SrBiO₃ and BiO₂ were metals with one Bi site, but had gaps in lower forms with two."]}, "run_times": {"this_property": ["r²SCAN single point with band energies, 5 runs (18 atoms, 256 k-points): from 10 s (bands at 44 k-points) to 19 s (bands at 320 k-points) on 16 vCPUs (AMD EPYC), summing to 75 s.", "BoltzTraP2, band interpolation and Boltzmann transport, 3 runs (18 atoms, 2 bands): from 2 s (44 irreducible k-points) to 4 s (261 irreducible k-points) on 4 vCPUs (AMD EPYC), summing to 8 s.", "Together these used 21 vCPU-minutes."]}}